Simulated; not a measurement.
{"formula": "KYZnTe3", "space_group": "Cmcm", "property": "electric field gradients and quadrupole couplings", "method": {"name": "r²SCAN+rVV10", "program": "dft", "known_error": "In our tests on 74 crystals, 83 quadrupole couplings of various elements lay typically 10% from the measured ones, and within 25% four times in five, though small ones can be far off."}, "notes": ["The gradients are for atoms at rest. Vzz is the tensor's principal value of largest size. A coupling is the size of eQVzz/h, for the isotope's tabulated quadrupole moment Q (Stone, IAEA, INDC(NDS)-0833, 2021). A site's number counts its element's sites in the structure's order.", "Spin–orbit coupling is left out, which can move the gradients at and beside Te. In our tests it moved some heavy elements' by next to nothing, and Bi's in Bi₂Se₃ by over half.", "The remaining notes are on the crystal's structure and ground state.", "The gap in r²SCAN+rVV10 is typically 20 to 30% too narrow, by our tests.", "With spin–orbit coupling a gap in r²SCAN+rVV10 is usually too narrow, so it needn't be nearer the real one than the gap without."], "values": {"sites": {"K": {"Vzz_1e21_V_per_m2": -0.27, "asymmetry": 0.08, "isotope": "39K", "quadrupole_coupling_size_MHz": 0.387, "highest_NQR_line_MHz": 0.194}, "Y": {"Vzz_1e21_V_per_m2": 3.6, "asymmetry": 0.23}, "Zn": {"Vzz_1e21_V_per_m2": -2.6, "asymmetry": 0.68, "Vzz_axis": "along c", "isotope": "67Zn", "quadrupole_coupling_size_MHz": 7.66, "highest_NQR_line_MHz": 2.14}, "Te1": {"Vzz_1e21_V_per_m2": 15.1, "asymmetry": 0.69}, "Te2": {"Vzz_1e21_V_per_m2": 23.3, "asymmetry": 0.01}}}, "structure": {"cell": {"a": 4.357, "b": 15.396, "c": 11.595}, "sites": [["K", "4c", 0, 0.2489, 0.25], ["Y", "4a", 0, 0, 0], ["Zn", "4c", 0, 0.5368, 0.25], ["Te", "4c", 0, 0.9297, 0.25], ["Te", "8f", 0, 0.3671, 0.5621]], "relaxed_in": "r²SCAN+rVV10", "starting_structure": "a calculated one from the Alexandria database"}, "ground_state": {"method": "r²SCAN+rVV10", "program": "dft", "energy_above_hull_meV_per_atom": 15, "magnetic_order": "none"}, "run_times": {"this_property": ["r²SCAN+rVV10 single point with electric field gradients (12 atoms, 120 k-points): 37 s on 4 vCPUs (Intel Xeon)."]}}